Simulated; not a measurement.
{"series": "O between two crystals of Al(111)", "what_changes": "its amount", "about": "These values are gathered from the members' own records, and the series may have further members that aren't given here. A pair of members is compared in the methods that have both. The methods disagree on it if two put it in opposite orders, each by more than any stated margin, and it's otherwise too close to tell if one is within that margin. Signs are counted likewise. A percentage is null where the mean size is within the margin. Agreement between methods doesn't show that they're right.", "quantities": [{"quantity": "the specific resistance at 300 K, in fΩ m²", "methods_and_checks": ["Landauer transmission at zero bias between perfect leads, by plane-wave DFT, with every method on one structure. The value is 1/G − (1/G₁ + 1/G₂)/2, where G₁ and G₂ are the ballistic conductances of the two leads alone. A join with foreign atoms is in the lowest form that was found with the conductors' faces free to rearrange, and not as a process would leave it. Leads of one conductor are aligned or twinned, so their clean join has no ordinary grain boundary and little or no resistance, whereas two conductors' has its own. Its values can differ twofold between nearly tied forms, or between repeats. This method missed its lab check. On sharp joins of 27 pairs of elemental metals, the main method differed from the resistances measured in cold, mostly sputtered multilayers by a factor of 1.8 on average, with 16 too high, and several off by over threefold. A magnet counted by a quarter of the sum of its two spins' resistances. Without the 4 pairs that mix most in those samples the mean factor was 1.6. Where two pairs' measurements differ by over 75%, it ordered them rightly 83% of the time. Through a layer of h-BN it was many orders of magnitude under the one measurement, whose transferred sheet may not have been in clean contact. We found no usable measurement for a conducting liner, a residue or a compound's join."], "members": [{"member": "about 3 O atoms per nm²", "note": "It has 3.2 per nm². From the bottom up, the repeat's layers of atoms around the O are 9 Al / 9 Al / 1 O / 9 Al + 1 O / 9 Al / 9 Al, with 2.3, 0.7, 1.7, 2.3 and 2.3 Å between their mean heights. The plane there that the fewest bonds between the leads' atoms cross has 94% as many as in the lower crystal, counting a bond as fading from 2.91 to 3.25 Å. Other forms, in r²SCAN: 0.221 (0.03 J/m² higher) and 0.248 (0.03 J/m² higher).", "r²SCAN": 0.244, "PBEsol": 0.226, "LAK": 0.252}, {"member": "about 7.5 O atoms per nm²", "note": "It has 8.0 per nm². From the bottom up, the repeat's layers of atoms around the O are 9 Al / 5 O / 9 Al / 9 Al, with 1.9, 0.8 and 2.3 Å between their mean heights. The plane there that the fewest bonds between the leads' atoms cross has 27% as many as in the lower crystal, counting a bond as fading from 2.91 to 3.25 Å. Other forms, in r²SCAN: 0.837 (0.01 J/m² higher) and 0.903 (0.05 J/m² higher).", "r²SCAN": 0.844, "PBEsol": 0.773, "LAK": 0.883}, {"member": "about 15 O atoms per nm²", "note": "It has 14.5 per nm². From the bottom up, the repeat's layers of atoms around the O are 9 Al / 5 Al / 9 O / 4 Al / 9 Al, with 2.4, 0.8, 0.8 and 2.4 Å between their mean heights. The plane there that the fewest bonds between the leads' atoms cross has 7% as many as in the lower crystal, counting a bond as fading from 2.91 to 3.25 Å. Other forms, in r²SCAN: 9.21 (0.01 J/m² higher) and 8.59 (0.03 J/m² higher).", "r²SCAN": 8.38, "PBEsol": 6.45, "LAK": 9.65}], "agreement": {"margin": 0.02, "all methods": {"on_each_member's_sign": {"agree": 3, "disagree": 0}, "on_each_pair's_order": {"agree": 3, "disagree": 0}}, "PBEsol against r²SCAN": {"on_each_member's_sign": {"agree": 3, "disagree": 0}, "on_each_pair's_order": {"agree": 3, "disagree": 0}, "mean_difference": -0.673, "mean_absolute_difference_as_percent_of_the_mean_size": 21.3, "mean_absolute_difference_in_changes_between_members_as_percent_of_their_mean_size": 23.5}, "LAK against r²SCAN": {"on_each_member's_sign": {"agree": 3, "disagree": 0}, "on_each_pair's_order": {"agree": 3, "disagree": 0}, "mean_difference": 0.439, "mean_absolute_difference_as_percent_of_the_mean_size": 13.9, "mean_absolute_difference_in_changes_between_members_as_percent_of_their_mean_size": 15.5}}}, {"quantity": "the least work of separation that was found, with the foreign atoms free to take either face, in J/m²", "methods_and_checks": ["Plane-wave DFT, at 0 K, with the other methods as single points. A join with foreign atoms is in the lowest form that was found with the conductors' faces free to rearrange, and not as a process would leave it. Leads of one conductor are aligned or twinned, so their clean join has no ordinary grain boundary and little or no resistance, whereas two conductors' has its own. Its values can differ twofold between nearly tied forms, or between repeats. The work of separation is the least that was found for a cut at the join, with the foreign atoms free to take any place on either face, so a fast crack may need more. The leads' atoms only relax after each such move, though that can rebuild a face. None comes from or goes to the bulk on parting, so the faces keep any vacancies of the join. Works of adhesion missed our lab check, on 12 similar pairs, nearly all with Cu. Clean cells at 0 K differed from the measurements, most of which were made hot, by 99% of their size on average (10 too high)."], "members": [{"member": "about 3 O atoms per nm²", "note": "It has 3.2 per nm². From the bottom up, the repeat's layers of atoms around the O are 9 Al / 9 Al / 1 O / 9 Al + 1 O / 9 Al / 9 Al, with 2.3, 0.7, 1.7, 2.3 and 2.3 Å between their mean heights. The plane there that the fewest bonds between the leads' atoms cross has 94% as many as in the lower crystal, counting a bond as fading from 2.91 to 3.25 Å.", "r²SCAN": 1.43, "PBEsol": 1.57, "RPBE": 1.09}, {"member": "about 7.5 O atoms per nm²", "note": "It has 8.0 per nm². From the bottom up, the repeat's layers of atoms around the O are 9 Al / 5 O / 9 Al / 9 Al, with 1.9, 0.8 and 2.3 Å between their mean heights. The plane there that the fewest bonds between the leads' atoms cross has 27% as many as in the lower crystal, counting a bond as fading from 2.91 to 3.25 Å.", "r²SCAN": 0.87, "PBEsol": 1.06, "RPBE": 0.53}, {"member": "about 15 O atoms per nm²", "note": "It has 14.5 per nm². From the bottom up, the repeat's layers of atoms around the O are 9 Al / 5 Al / 9 O / 4 Al / 9 Al, with 2.4, 0.8, 0.8 and 2.4 Å between their mean heights. The plane there that the fewest bonds between the leads' atoms cross has 7% as many as in the lower crystal, counting a bond as fading from 2.91 to 3.25 Å. On parting, 5 Al of the leads moved by over 1 Å (up to 1.8), and the work includes whatever that rebuilding gains.", "r²SCAN": 0.69, "PBEsol": 0.6, "RPBE": 0.32}], "agreement": {"margin": 0.05, "all methods": {"on_each_member's_sign": {"agree": 3, "disagree": 0}, "on_each_pair's_order": {"agree": 3, "disagree": 0}}, "PBEsol against r²SCAN": {"on_each_member's_sign": {"agree": 3, "disagree": 0}, "on_each_pair's_order": {"agree": 3, "disagree": 0}, "mean_difference": 0.08, "mean_absolute_difference_as_percent_of_the_mean_size": 14.0, "mean_absolute_difference_in_changes_between_members_as_percent_of_their_mean_size": 37.8}, "RPBE against r²SCAN": {"on_each_member's_sign": {"agree": 3, "disagree": 0}, "on_each_pair's_order": {"agree": 3, "disagree": 0}, "mean_difference": -0.35, "mean_absolute_difference_as_percent_of_the_mean_size": 35.1, "mean_absolute_difference_in_changes_between_members_as_percent_of_their_mean_size": 4.1}}}]}